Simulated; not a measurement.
{"material": "amorphous SiO₂/largely crystalline HfO₂ with an oxide layer of 50% La and 50% Tm", "family": "dipole layers between amorphous silica and largely crystalline hafnia", "design": {"dopant": "La", "codopant": "Tm", "share": 50}, "added_cations_1e14_per_cm2": {"La": 3.63, "Tm": 3.63}, "method": "Learned potentials made this structure. NEP89 quenched the two films, and PET-MAD relaxed them, and then, with every mass set to 25 u, melted the middle of the stack at 5000 K, held it at 3200 K for 4.5 ps, cooled it to 1400 K in 9 ps and then to 100 K, and relaxed it. r²SCAN in our DFT code at 500 eV (PAW, Γ point, dipole correction) then relaxed it for up to 12 steps, towards 0.12 eV/Å. Atoms tagged 0 stayed where the potentials put them, and those tagged 2 moved as one body. The undoped stacks' and crystalline oxides' values were calculated beforehand in our DFT code, with the same PAW files. A threshold shift is the vacuum step of a blank, which is the same stack with a layer of HfO₂, less this stack's. The learned potential is poor for open 4f shells, so it melted Lu in place of Tm, and only the DFT relaxation tells the two apart. There Tm is trivalent, with its 4f electrons held in the core, so their levels are left out of the gap.", "check_against_measurements": "This method missed its check: for six elements, differences between mean shifts were 0.32 V off, where 0.25 was allowed and predicting no change gives 0.44. That supports a large change's direction, and not its size. The other quantities are unchecked. No measured shift was compared for Tm.", "limits": "There is no silicon channel, gate metal or fixed charge, and the layer was put at the interface by hand. The potentials have no explicit long-range electrostatics. PET-MAD's energies favour large dipoles more than r²SCAN's do, so it probably exaggerates differences between layers. The slab's free faces can set its gap. The melt's height is fixed by an assumed volume for each oxide, which the added thickness mostly repeats.", "note": "This is one small glass. Its step scatters from glass to glass by 0.6 to 1.2 V, depending on the layer, so only the mean of many is a prediction. A state's shares are as our DFT code divides it among the atoms, and another division would give other shares.", "caution": "Some of these results are doubtful; see the notes after them.", "zero_of_the_shifts": "The blank only adds HfO₂ to HfO₂, which should shift nothing, yet its vacuum step lies 0.26 ± 0.05 V from that of the stack with no layer, for an unknown cause. So the zero of these shifts is unsure by about that much, and those from the blank were mostly more negative than the measured ones.", "threshold_shift_of_all_cells_V": {"mean": -0.441, "standard_error": 0.075, "cells": 128, "mean_from_the_stack_with_no_layer": -0.177}, "r2SCAN": {"vacuum_step_hafnia_less_silica_eV": -1.457, "slab_gap_eV": 3.786, "highest_filled_state_shares": {"O": 0.89, "Si": 0.01, "Hf": 0.01, "La": 0.09, "Tm": 0.01}, "lowest_empty_state_shares": {"O": 0.4, "Si": 0.0, "Hf": 0.6, "La": 0.0, "Tm": 0.0}, "threshold_shift_V": 0.69, "largest_force_left_eV_per_angstrom": 0.111, "dopants": {"La": {"effective_coordination_number": 5.52, "oxygen_bond_angstrom": 2.414, "share_of_its_oxygens_on_Si": 0.47, "share_of_its_oxygens_on_Hf": 0.42}, "Tm": {"effective_coordination_number": 5.3, "oxygen_bond_angstrom": 2.204, "share_of_its_oxygens_on_Si": 0.4, "share_of_its_oxygens_on_Hf": 0.5}}, "Si_O_Si_bridges": 42, "oxygens_on_one_Si": 12, "O_O_bonds": 0}, "structure_from_the_learned_potentials": {"cell_angstrom": [10.5, 10.5, 29.0], "elements": "O Si Si O O Si Si O O Si O O O O O O Si Si O O O O O Si O O O O O Si O O Si Si Si O O O O O Si O Si O O Si O Si O O O O O O Si Si Si O Si O Si O O O O O Si Si Si O O O O O Hf O O O O O Hf O Hf O Hf O O O O Hf O O O O O Hf O Hf Hf O Hf O O Hf Hf O O O O Hf O O Hf O O Hf Hf O Hf Hf O Hf Hf O O O Hf O O O O Hf O Hf O O Hf Hf O O O O O O La La O Tm O Tm La O Tm O O O O Tm O O O O La O", "tags": "10001001011011011111001100001111101001110010110010011001110010110010011122221221212122121122222112222121121211221221121211111121211221122211111111111111111111111111", "positions_angstrom": [[5.191, 3.542, 11.522], [0.858, 0.258, 6.422], [0.683, 7.931, 6.074], [0.767, 7.976, 7.704], [9.861, 8.152, 16.267], [5.648, 7.048, 6.329], [1.409, 3.101, 6.487], [7.505, 7.577, 14.138], [6.904, 7.275, 5.276], [3.595, 0.46, 12.07], [0.34, 8.503, 11.965], [8.52, 2.298, 7.95], [3.751, 1.111, 13.604], [4.676, 10.048, 11.332], [2.857, 6.079, 7.794], [2.415, 9.868, 12.281], [1.437, 5.678, 11.319], [8.176, 1.016, 11.813], [10.041, 9.531, 9.558], [2.032, 8.87, 9.889], [10.346, 3.455, 6.229], [1.143, 9.414, 5.54], [2.165, 10.22, 15.421], [9.659, 9.182, 11.094], [4.306, 6.373, 5.673], [8.108, 4.556, 6.728], [7.948, 8.412, 7.361], [8.141, 2.042, 5.476], [7.142, 10.368, 11.458], [7.359, 2.449, 9.16], [10.332, 6.025, 11.088], [1.834, 4.918, 9.963], [6.015, 7.688, 13.42], [8.178, 8.204, 5.74], [6.051, 9.338, 10.951], [1.36, 10.481, 7.945], [1.685, 6.778, 5.546], [3.491, 1.713, 11.011], [6.285, 9.23, 9.354], [2.359, 7.03, 11.612], [8.206, 0.493, 6.03], [6.148, 6.028, 7.477], [1.092, 2.894, 16.211], [6.993, 0.261, 7.125], [8.586, 7.992, 10.891], [1.882, 8.571, 11.472], [1.627, 2.932, 8.074], [8.802, 3.104, 6.553], [9.527, 0.135, 11.811], [5.395, 8.51, 7.058], [6.852, 3.969, 8.979], [8.136, 2.197, 10.604], [5.09, 6.358, 13.715], [9.749, 0.4, 6.544], [2.838, 5.842, 6.2], [4.631, 2.685, 10.27], [8.765, 6.38, 10.576], [7.757, 5.606, 11.495], [6.639, 9.308, 7.793], [1.596, 1.596, 5.854], [3.189, 0.927, 15.184], [2.412, 4.269, 5.914], [6.068, 7.978, 11.816], [5.847, 1.813, 9.488], [9.667, 7.594, 5.551], [8.064, 9.692, 5.035], [2.571, 4.38, 8.668], [0.899, 9.18, 8.795], [7.376, 5.182, 8.045], [8.446, 6.022, 8.991], [1.673, 4.816, 12.651], [3.938, 3.641, 9.119], [4.574, 6.578, 22.153], [4.244, 8.327, 23.964], [3.095, 10.078, 23.538], [7.053, 4.828, 23.918], [8.564, 5.453, 15.92], [9.497, 8.33, 23.962], [7.095, 10.081, 21.959], [0.689, 4.824, 20.246], [0.432, 1.328, 22.432], [8.397, 4.871, 19.849], [5.688, 4.827, 22.44], [5.902, 8.439, 20.307], [3.098, 3.077, 23.536], [1.8, 4.833, 23.914], [5.505, 6.557, 18.606], [7.101, 6.572, 21.957], [8.362, 6.863, 18.151], [7.354, 10.054, 19.85], [4.571, 3.078, 22.145], [4.57, 10.08, 22.154], [9.822, 6.581, 22.149], [1.799, 1.328, 23.904], [9.496, 4.833, 23.965], [1.866, 10.004, 19.812], [3.538, 10.5, 18.938], [8.351, 6.578, 23.542], [5.686, 1.33, 22.443], [9.494, 1.324, 23.96], [8.35, 3.079, 23.547], [6.065, 3.09, 18.094], [1.846, 3.082, 21.952], [1.886, 3.204, 19.768], [1.885, 6.628, 19.86], [7.102, 3.078, 21.96], [6.109, 3.7, 14.16], [9.822, 3.082, 22.156], [1.077, 1.358, 20.227], [4.726, 4.672, 18.347], [9.816, 10.078, 22.143], [7.055, 8.327, 23.91], [7.182, 6.511, 19.869], [1.846, 10.075, 21.951], [1.85, 6.577, 21.952], [7.445, 3.082, 19.707], [4.724, 8.477, 18.59], [4.24, 1.332, 23.964], [1.452, 8.56, 16.323], [3.098, 6.577, 23.54], [3.646, 2.806, 18.937], [4.911, 1.369, 18.405], [9.757, 8.305, 18.692], [1.132, 3.01, 17.89], [5.91, 4.706, 20.265], [8.426, 8.269, 20.245], [0.437, 4.832, 22.437], [4.292, 5.115, 16.454], [1.803, 8.33, 23.909], [2.511, 2.41, 15.491], [3.141, 8.179, 19.871], [8.349, 10.077, 23.54], [7.052, 1.332, 23.919], [8.014, 7.303, 16.092], [3.323, 8.292, 17.149], [4.242, 4.824, 23.959], [0.436, 8.331, 22.434], [5.684, 8.329, 22.44], [7.808, 1.779, 13.132], [5.968, 10.093, 18.181], [8.458, 1.265, 19.799], [0.851, 6.973, 18.15], [8.482, 9.702, 18.163], [3.048, 5.128, 19.356], [8.004, 2.977, 15.337], [9.876, 4.935, 17.896], [0.691, 9.825, 18.137], [9.402, 1.041, 17.659], [9.034, 4.109, 13.567], [6.166, 10.05, 15.854], [10.363, 5.699, 14.023], [4.487, 0.887, 16.217], [7.254, 3.816, 12.332], [0.6, 8.358, 20.336], [8.644, 3.038, 17.945], [6.142, 8.008, 16.599], [10.395, 1.873, 15.927], [4.174, 7.068, 15.574], [7.764, 0.826, 16.164], [5.904, 1.323, 20.205], [2.038, 7.213, 15.074], [5.233, 8.875, 14.249], [4.071, 4.142, 13.727], [0.754, 4.403, 15.774]]}, "structure_after_r2SCAN": {"cell_angstrom": [10.5, 10.5, 29.0], "elements": "O Si Si O O Si Si O O Si O O O O O O Si Si O O O O O Si O O O O O Si O O Si Si Si O O O O O Si O Si O O Si O Si O O O O O O Si Si Si O Si O Si O O O O O Si Si Si O O O O O Hf O O O O O Hf O Hf O Hf O O O O Hf O O O O O Hf O Hf Hf O Hf O O Hf Hf O O O O Hf O O Hf O O Hf Hf O Hf Hf O Hf Hf O O O Hf O O O O Hf O Hf O O Hf Hf O O O O O O La La O Tm O Tm La O Tm O O O O Tm O O O O La O", "tags": "10001001011011011111001100001111101001110010110010011001110010110010011122221221212122121122222112222121121211221221121211111121211221122211111111111111111111111111", "positions_angstrom": [[5.084, 3.469, 11.394], [0.858, 0.258, 6.422], [0.683, 7.931, 6.074], [0.767, 7.976, 7.704], [9.618, 8.153, 15.995], [5.648, 7.048, 6.329], [1.409, 3.101, 6.487], [7.276, 7.649, 13.936], [6.904, 7.275, 5.276], [3.476, 0.499, 11.892], [0.294, 8.497, 11.938], [8.52, 2.298, 7.95], [3.596, 1.187, 13.412], [4.611, 10.142, 11.178], [2.857, 6.079, 7.794], [2.37, 9.86, 12.198], [1.401, 5.658, 11.267], [8.047, 0.939, 11.799], [10.028, 9.526, 9.537], [2.019, 8.825, 9.873], [10.346, 3.455, 6.229], [1.143, 9.414, 5.54], [1.971, 10.223, 15.173], [9.62, 9.182, 11.064], [4.306, 6.373, 5.673], [8.108, 4.556, 6.728], [7.948, 8.412, 7.361], [8.141, 2.042, 5.476], [7.049, 10.214, 11.612], [7.292, 2.415, 9.094], [10.305, 6.036, 11.016], [1.818, 4.903, 9.924], [5.794, 7.64, 13.206], [8.178, 8.204, 5.74], [5.948, 9.332, 10.898], [1.36, 10.481, 7.945], [1.685, 6.778, 5.546], [3.338, 1.712, 10.793], [6.319, 9.307, 9.339], [2.316, 6.999, 11.59], [8.206, 0.493, 6.03], [6.148, 6.028, 7.477], [0.867, 2.867, 15.984], [6.993, 0.261, 7.125], [8.537, 8.003, 10.862], [1.84, 8.535, 11.452], [1.627, 2.932, 8.074], [8.802, 3.104, 6.553], [9.442, 0.13, 11.768], [5.395, 8.51, 7.058], [6.852, 3.969, 8.979], [7.993, 2.073, 10.549], [4.918, 6.298, 13.514], [9.749, 0.4, 6.544], [2.838, 5.842, 6.2], [4.542, 2.655, 10.117], [8.737, 6.402, 10.539], [7.745, 5.629, 11.473], [6.639, 9.308, 7.793], [1.596, 1.596, 5.854], [2.99, 0.928, 14.962], [2.412, 4.269, 5.914], [5.84, 7.896, 11.598], [5.762, 1.8, 9.331], [9.667, 7.594, 5.551], [8.064, 9.692, 5.035], [2.558, 4.409, 8.617], [0.899, 9.18, 8.795], [7.376, 5.182, 8.045], [8.443, 6.032, 8.962], [1.59, 4.772, 12.583], [3.945, 3.678, 8.982], [4.347, 6.558, 21.862], [4.017, 8.307, 23.672], [2.869, 10.058, 23.247], [6.826, 4.808, 23.626], [8.368, 5.472, 15.668], [9.27, 8.311, 23.67], [6.869, 10.061, 21.667], [0.466, 4.808, 19.961], [0.205, 1.308, 22.14], [8.15, 4.865, 19.602], [5.462, 4.807, 22.148], [5.671, 8.427, 20.011], [2.872, 3.057, 23.244], [1.574, 4.813, 23.623], [5.25, 6.53, 18.335], [6.875, 6.552, 21.665], [8.122, 6.85, 17.902], [7.124, 10.044, 19.57], [4.345, 3.058, 21.854], [4.343, 10.06, 21.862], [9.596, 6.561, 21.857], [1.572, 1.308, 23.613], [9.27, 4.813, 23.673], [1.664, 9.984, 19.526], [3.336, 10.48, 18.654], [8.125, 6.558, 23.25], [5.46, 1.31, 22.151], [9.268, 1.304, 23.668], [8.123, 3.059, 23.255], [5.843, 3.083, 17.796], [1.619, 3.062, 21.66], [1.675, 3.184, 19.496], [1.679, 6.618, 19.571], [6.875, 3.058, 21.668], [5.991, 3.721, 13.987], [9.595, 3.062, 21.864], [0.856, 1.328, 19.95], [4.486, 4.648, 18.049], [9.589, 10.058, 21.852], [6.828, 8.308, 23.618], [6.929, 6.494, 19.587], [1.619, 10.055, 21.659], [1.624, 6.557, 21.66], [7.209, 3.068, 19.428], [4.512, 8.476, 18.284], [4.014, 1.312, 23.672], [1.204, 8.571, 16.059], [2.872, 6.557, 23.248], [3.423, 2.781, 18.653], [4.698, 1.357, 18.113], [9.525, 8.286, 18.45], [0.873, 2.938, 17.66], [5.664, 4.68, 19.977], [8.199, 8.248, 19.995], [0.21, 4.812, 22.145], [4.038, 5.095, 16.164], [1.576, 8.31, 23.617], [2.308, 2.397, 15.307], [2.925, 8.158, 19.587], [8.123, 10.057, 23.249], [6.826, 1.312, 23.627], [7.784, 7.293, 15.868], [3.053, 8.264, 16.904], [4.016, 4.804, 23.667], [0.209, 8.312, 22.142], [5.458, 8.309, 22.148], [7.61, 1.748, 13.063], [5.766, 10.089, 17.891], [8.228, 1.249, 19.558], [0.616, 6.96, 17.878], [8.28, 9.69, 17.92], [2.8, 5.097, 19.044], [7.826, 2.976, 15.194], [9.672, 4.925, 17.688], [0.476, 9.81, 17.869], [9.249, 1.026, 17.456], [8.921, 4.008, 13.396], [6.006, 10.049, 15.559], [10.147, 5.679, 13.818], [4.304, 0.869, 15.959], [7.142, 3.783, 12.169], [0.381, 8.341, 20.058], [8.438, 3.024, 17.726], [5.878, 8.01, 16.361], [10.194, 1.834, 15.667], [3.915, 7.086, 15.3], [7.574, 0.82, 16.005], [5.678, 1.312, 19.921], [1.776, 7.229, 14.807], [4.96, 8.824, 13.992], [3.913, 4.058, 13.623], [0.534, 4.384, 15.592]]}, "notes_on_the_results": {"known_limit": "Where our DFT code holds a lanthanide's 4f shell in the core, it uses pslibrary's PAW files with an added f projector. That projector was set by agreement with VASP, so a repeat in VASP isn't wholly independent. "}, "run_times": ["melt and quench of 2 cells with the learned potential PET-MAD, 64 runs (164 atoms): 2,121 to 5,505 s each on 4 vCPUs (AMD EPYC, Intel Xeon).", "r²SCAN relaxation in our DFT code, 128 runs (164 atoms): 119 to 1,366 s each on 16 vCPUs (AMD EPYC, Intel Xeon).", "HSE06 single point in our DFT code, 4 runs (164 atoms): 464 to 1,400 s each on 16 vCPUs (AMD EPYC, Intel Xeon)."]}